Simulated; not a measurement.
{"formula": "BaSrNiF6", "space_group": "P-31c", "property": "Bader charges", "method": {"name": "r²SCAN+U (U = 2.4 eV on Ni), with Bader's analysis of the density", "program": "our DFT code", "known_error": "In our tests on over 100 crystals, our DFT code's and VASP's mean charges of an element differed by 0.01 e in the median, and by about 0.3 e at most, in perchlorates, where our DFT code's match a calculation with all the electrons."}, "notes": ["A Bader charge is not an oxidation state: in a salt it's usually smaller, and in an alloy it also counts how the atoms share the space.", "Our own script averages the atoms' charges, and gives any maximum of the density on a bond between two like atoms of a non-metal or metalloid to those atoms.", "The remaining notes are on the crystal's structure and ground state.", "In our tests on five chlorides and bromides, the gap in r²SCAN with a U was up to 1.5 eV too narrow. We have tested no fluoride, whose gap may be several eV too narrow.", "r²SCAN+U can choose the wrong magnetic order, or give one to a crystal that really has none."], "caution": "The crystal's structure or ground state is in some doubt; see the notes after the results.", "values": {"mean_charges_e": {"Ba": 1.75, "Sr": 1.71, "Ni": 1.48, "F": -0.82}, "mean_basin_volumes_Å3": {"Ba": 26.7, "Sr": 17.4, "Ni": 8.9, "F": 17.3}}, "structure": {"cell": {"a": 5.859, "c": 10.74}, "sites": [["Ba", "2b", 0, 0, 0], ["Sr", "2c", "1/3", "2/3", 0.25], ["Ni", "2d", "2/3", "1/3", 0.25], ["F", "12i", 0.0487, 0.3826, 0.643]], "relaxed_in": "r²SCAN+U (U = 2.4 eV on Ni)", "starting_structure": "a calculated one from the Alexandria database"}, "ground_state": {"method": "r²SCAN+U", "program": "our DFT code", "energy_above_hull_meV_per_atom": 110, "magnetic_order": "ferromagnetic", "kind_of_order_is_decided_in_this_method": false}, "notes_on_the_results": {"notes": ["The remaining notes are on the crystal's structure and ground state.", "The magnetic order is undecided, since the lowest states are too close to rank with confidence."]}, "run_times": {"this_property": ["Our DFT code, r²SCAN+U single point with Bader charges (18 atoms, 150 k-points, spin-polarised): 26 s on 16 vCPUs (AMD EPYC)."]}}